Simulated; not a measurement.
{"formula": "Hf2Zr3Ni2", "space_group": "C2/m", "property": "plasma frequency and Fermi velocity", "method": {"name": "r²SCAN", "program": "The DFT code and BoltzTraP2 26.3.1", "known_error": "In our tests on 28 metals, its plasma frequencies missed the measured ones by 13% in the median and were mostly too high, most of all in the magnets Fe and FeSn, at 1.7 and 2.6 times the measured."}, "notes": ["BoltzTraP2 interpolated the bands from 1171 irreducible k-points. The sums over the Fermi surface are at 300 K, without spin–orbit coupling. The plasma frequency is Drude's, unscreened. All electrons are taken to have one mean free path λ, which isn't calculated. Correlations that make electrons heavier are left out."], "values": {"plasma_frequency_eV": 2.67, "rms_fermi_velocity_1e5_m_per_s": 2.36, "resistivity_times_mean_free_path_1e-16_ohm_m2": 17.4, "lowest_plasma_frequency_eV": 2.38, "highest_plasma_frequency_eV": 2.98, "resistivity_times_mean_free_path_along_best_axis_1e-16_ohm_m2": 15.2, "resistivity_times_mean_free_path_along_worst_axis_1e-16_ohm_m2": 21.2}, "structure": {"cell": {"a": 11.01, "b": 3.244, "c": 8.244, "beta": 113.45}, "sites": [["Hf", "4i", 0.3371, 0, 0.1818], ["Zr", "2a", 0, 0, 0], ["Zr", "4i", 0.1111, 0, 0.4415], ["Ni", "4i", 0.3379, 0, 0.777]], "relaxed_in": "r²SCAN", "starting_structure": "a calculated one from the Alexandria database"}, "ground_state": {"method": "r²SCAN", "program": "dft", "energy_above_hull_meV_per_atom": 48, "magnetic_order": "none"}, "notes_on_the_results": {"notes": ["The plasma frequency is 2.98 eV along b, 2.62 at 10° from a and 2.38 at 10° from the normal to the ab plane, with a root mean square of 2.67. On their own k-mesh, these sums have 0.95 states per eV and atom at the Fermi level.", "The resistivity times λ is 15.2 × 10⁻¹⁶ Ω m² along b, 16.9 at 5° from a and 21.2 at 5° from the normal to the ab plane, with a harmonic mean of 17.4."]}, "run_times": {"this_property": ["r²SCAN single point with band energies, 5 runs (7 atoms, 400 k-points): from 8 s (bands at 429 k-points) to 30 s (bands at 1,171 k-points) on 16 vCPUs (AMD EPYC), summing to 85 s.", "BoltzTraP2, band interpolation and Boltzmann transport, 3 runs (7 atoms, 7 bands): from 3 s (168 irreducible k-points) to 6 s (1,171 irreducible k-points) on 4 vCPUs (Intel Xeon), summing to 12 s.", "Together these used 23 vCPU-minutes."]}}